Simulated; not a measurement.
{"formula": "Ca2HfVO6", "space_group": "P2_1/c", "property": "magnetic ground state among collinear orders", "method": {"name": "r²SCAN+U (U = 1 eV on V)", "program": "dft", "known_error": "On oxides and halides with a U in our tests, it told rightly whether a magnet has a net moment or is an antiferromagnet in 158 of 184, missed measured ordered moments by 0.3 μB on average, and gave an order to 10 of 11 that really have none. Its competing phases and elements may have used one too. Put on one zero, their energies agreed within 0.13 meV per atom in nine of ten, but about one magnetic run in fifty ended in another state."}, "notes": ["The moments are spins alone, and a site's is that within a sphere whose radius is about 0.4 of its atom's shortest bond.", "The values with spin–orbit coupling rest on a further run, with no atom moved and the spins started along c. All the others leave it out.", "A U can give moments to a compound with one d electron that really has none, as it does the metal SrVO₃, and VO₂, whose ions really pair."], "caution": "Some of these results are doubtful; see the notes after them.", "values": {"magnetic_order": "ferromagnetic", "kind_of_order_is_decided_in_this_method": true, "net_moment_μB_per_formula_unit": 1.0, "magnetisation_T": 0.099, "site_moments_μB": {"V": 0.8}, "with_spin_orbit": {"sizes_of_spin_moments_μB": {"V": 0.8}, "net_spin_moment_μB_per_formula_unit": 1.0}, "without_it_on_the_same_k_points": {"sizes_of_spin_moments_μB": {"V": 0.8}, "net_spin_moment_μB_per_formula_unit": 1.0}, "list_of_orders": [{"order": "parallel spins", "energy_meV_per_magnetic_atom": 0}, {"order": "spins opposed in all of the V–V pairs at 5.43 Å, half at 5.50 Å and none at 5.53 Å", "energy_meV_per_magnetic_atom": 2.2}, {"order": "spins opposed in none of the V–V pairs at 5.43 Å, half at 5.50 Å and none at 5.53 Å", "energy_meV_per_magnetic_atom": 3.2}, {"order": "spins opposed in none of the V–V pairs at 5.43 Å, half at 5.50 Å and all at 5.53 Å", "energy_meV_per_magnetic_atom": 3.3}]}, "structure": {"cell": {"a": 5.431, "b": 5.534, "c": 9.508, "beta": 124.76}, "sites": [["Ca", "4e", 0.259, 0.0457, 0.7494], ["Hf", "2a", 0, 0, 0], ["V", "2d", 0.5, 0, 0.5], ["O", "4e", 0.1696, 0.0268, 0.2559], ["O", "4e", 0.2568, 0.6996, 0.0469], ["O", "4e", 0.354, 0.2185, 0.0441]], "relaxed_in": "r²SCAN+U (U = 1 eV on V)", "starting_structure": "a calculated one from the Alexandria database"}, "ground_state": {"method": "r²SCAN+U", "program": "dft", "energy_above_hull_meV_per_atom": 26}, "notes_on_the_results": {"notes": ["By their coarse meshes of k-points, the list's energies can be several meV off.", "This is the lowest state found from ten collinear starts. The list's distances and energies, per V, are from rougher runs with fewer k-points, on the structure relaxed from parallel spins. With the full k-points, and relaxed only where that promised a gain, the best other state lies 2.2 meV per V higher. The list leaves out further states, from +3.4 up.", "The electrons with a U may settle in several states, and this is the lowest that a search found in this cell."]}}